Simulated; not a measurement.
{"material": "amorphous SiO₂/largely crystalline HfO₂ with an oxide layer of 75% Pa and 25% Eu", "family": "dipole layers between amorphous silica and largely crystalline hafnia", "design": {"dopant": "Pa", "codopant": "Eu", "share": 25}, "added_cations_1e14_per_cm2": {"Eu": 1.81, "Pa": 5.44}, "method": "Learned potentials made this structure. NEP89 quenched the two films, and PET-MAD relaxed them, and then, with every mass set to 25 u, melted the middle of the stack at 5000 K, held it at 3200 K for 4.5 ps, cooled it to 1400 K in 9 ps and then to 100 K, and relaxed it. r²SCAN in VASP at 420 eV (PAW, Γ point, dipole correction) then relaxed it for up to 12 steps, towards 0.12 eV/Å. Atoms tagged 0 stayed where the potentials put them, and those tagged 2 moved as one body. A threshold shift is the vacuum step of a blank, which is the same stack with a layer of HfO₂, less this stack's. The learned potential is poor for open 4f shells, so it melted Y in place of Eu, and only the DFT relaxation tells the two apart. There Eu is trivalent, with its 4f electrons held in the core, so their levels are left out of the gap. Our DFT code has no PAW file of Eu, Gd or Yb with 4f in the core, so VASP calculated these cells. The undoped ones are our DFT code's.", "check_against_measurements": "This method missed its check: for six elements, differences between mean shifts were 0.32 V off, where 0.25 was allowed and predicting no change gives 0.44. That supports a large change's direction, and not its size. The other quantities are unchecked. No measured shift was compared for Eu. No measured shift was compared for Pa.", "limits": "There is no silicon channel, gate metal or fixed charge, and the layer was put at the interface by hand. The potentials have no explicit long-range electrostatics. PET-MAD's energies favour large dipoles more than r²SCAN's do, so it probably exaggerates differences between layers. The slab's free faces can set its gap. The melt's height is fixed by an assumed volume for each oxide, which the added thickness mostly repeats.", "note": "This is one small glass. Its step scatters from glass to glass by 0.6 to 1.2 V, depending on the layer, so only the mean of many is a prediction. A state's shares are of its weight inside VASP's PAW spheres, and another division would give other shares.", "zero_of_the_shifts": "The blank only adds HfO₂ to HfO₂, which should shift nothing, yet its vacuum step lies 0.26 ± 0.05 V from that of the stack with no layer, for an unknown cause. So the zero of these shifts is unsure by about that much, and those from the blank were mostly more negative than the measured ones.", "threshold_shift_of_all_cells_V": {"mean": -0.34, "standard_error": 0.055, "cells": 128, "mean_from_the_stack_with_no_layer": -0.075}, "r2SCAN": {"vacuum_step_hafnia_less_silica_eV": -1.78, "slab_gap_eV": 1.589, "highest_filled_state_shares": {"Si": 0.01, "O": 0.94, "Hf": 0.0, "Pa": 0.0, "Eu": 0.05}, "lowest_empty_state_shares": {"Si": 0.0, "O": 0.01, "Hf": 0.0, "Pa": 0.99, "Eu": 0.0}, "threshold_shift_V": 0.252, "largest_force_left_eV_per_angstrom": 0.078, "dopants": {"Eu": {"effective_coordination_number": 5.14, "oxygen_bond_angstrom": 2.325, "share_of_its_oxygens_on_Si": 0.5, "share_of_its_oxygens_on_Hf": 0.4}, "Pa": {"effective_coordination_number": 5.58, "oxygen_bond_angstrom": 2.193, "share_of_its_oxygens_on_Si": 0.14, "share_of_its_oxygens_on_Hf": 0.83}}, "Si_O_Si_bridges": 44, "oxygens_on_one_Si": 9, "O_O_bonds": 0}, "structure_from_the_learned_potentials": {"cell_angstrom": [10.5, 10.5, 30.0], "elements": "Si O O O O O O O O O Si O Si O O Si Si Si O O O O Si O O O O O Si O O Si O O O Si Si O O O O O O O O Si O Si O O Si Si Si O Si Si Si Si O O Si O O Si O O O Si O O Si O O O Hf Hf Hf O O Hf Hf O O O O Hf O O O Hf O O Hf O O O Hf O O Hf Hf Hf O Hf O O O O Hf O Hf O O O Hf Hf O O O O Hf O Hf O Hf O O O O Hf O O O O O O O Hf O O O O Hf Hf O Pa O Eu O O Pa O O O Pa O Pa O O Pa O O O O O O O O Eu Pa", "tags": "10111111100010110000100100100100111111000100100010111111100011001100011121121111111122221112121212122121122122222111212221212212122211211121122211111111111111111111111111", "positions_angstrom": [[7.932, 3.968, 13.171], [1.604, 3.578, 8.775], [8.932, 1.622, 9.822], [9.326, 7.18, 14.377], [7.648, 5.569, 12.989], [8.318, 9.571, 9.767], [7.222, 0.705, 11.537], [5.379, 4.794, 10.793], [5.792, 9.162, 10.405], [5.848, 6.997, 9.138], [1.526, 3.075, 7.242], [8.261, 9.441, 5.511], [8.489, 1.728, 11.37], [1.726, 1.472, 7.177], [1.677, 4.981, 14.469], [1.828, 9.382, 13.634], [8.939, 3.014, 6.157], [4.393, 4.19, 7.184], [9.164, 0.213, 7.634], [5.529, 4.785, 6.126], [4.19, 0.359, 11.212], [5.599, 0.946, 6.339], [9.341, 0.075, 6.016], [3.399, 9.732, 13.536], [7.541, 5.536, 7.695], [2.897, 3.779, 6.578], [1.197, 10.036, 15.02], [0.413, 10.182, 5.754], [8.28, 0.438, 8.954], [4.073, 5.286, 13.214], [4.138, 5.215, 8.417], [7.196, 8.347, 6.143], [0.642, 5.096, 11.073], [8.089, 8.541, 11.878], [1.084, 0.347, 10.229], [0.818, 1.009, 11.776], [1.389, 9.384, 9.648], [6.346, 1.032, 15.431], [1.435, 9.415, 7.994], [3.192, 10.084, 6.106], [8.231, 4.339, 5.454], [9.637, 1.072, 12.329], [5.116, 2.912, 7.88], [6.744, 0.899, 8.669], [8.458, 6.922, 9.852], [7.1, 5.345, 6.136], [7.702, 2.66, 7.181], [7.386, 6.855, 8.639], [2.927, 8.946, 10.044], [7.171, 6.848, 5.455], [1.421, 3.801, 10.445], [4.804, 5.902, 9.703], [4.531, 0.124, 12.81], [8.037, 3.218, 11.728], [4.336, 9.776, 9.953], [9.044, 8.308, 10.453], [6.831, 9.636, 11.572], [1.708, 10.411, 6.738], [7.702, 8.119, 7.672], [9.097, 1.572, 5.365], [5.647, 2.299, 14.676], [6.796, 3.206, 14.002], [4.488, 10.1, 8.335], [6.295, 1.896, 7.478], [0.139, 8.38, 10.182], [1.493, 1.549, 13.187], [5.653, 8.899, 6.161], [4.717, 10.113, 6.726], [10.487, 3.394, 6.668], [0.681, 2.525, 11.05], [3.945, 4.995, 11.647], [3.646, 6.394, 10.755], [4.802, 5.94, 24.635], [9.083, 9.779, 15.502], [4.952, 5.867, 19.175], [6.241, 9.443, 23.108], [0.062, 9.547, 19.24], [1.463, 7.821, 19.174], [6.447, 2.464, 20.975], [4.747, 2.787, 17.736], [2.909, 7.966, 20.542], [1.405, 0.7, 18.834], [6.524, 4.447, 18.633], [8.692, 5.75, 19.705], [2.36, 5.942, 24.583], [0.99, 2.442, 23.103], [10.053, 9.442, 24.634], [5.126, 0.693, 22.817], [1.039, 5.783, 20.907], [5.005, 8.18, 17.109], [0.557, 9.34, 17.337], [10.375, 7.692, 22.82], [7.797, 5.727, 17.521], [5.127, 7.691, 22.821], [6.38, 5.855, 20.952], [10.376, 4.193, 22.818], [2.126, 0.151, 16.822], [2.36, 2.442, 24.576], [7.087, 5.762, 15.713], [8.906, 4.191, 24.212], [6.244, 2.442, 23.113], [7.584, 4.071, 20.432], [10.053, 5.942, 24.634], [7.602, 7.513, 20.417], [8.856, 1.972, 16.445], [5.126, 4.191, 22.82], [2.402, 0.69, 22.621], [0.957, 1.932, 16.47], [0.992, 5.943, 23.108], [2.36, 9.446, 24.581], [3.654, 4.19, 24.209], [7.611, 2.445, 24.59], [7.654, 4.188, 22.627], [4.284, 7.795, 19.078], [2.346, 4.344, 20.485], [0.035, 8.21, 15.705], [7.654, 0.697, 22.628], [1.484, 2.518, 20.99], [7.653, 7.692, 22.626], [4.801, 9.441, 24.632], [3.654, 0.69, 24.206], [9.067, 0.314, 18.611], [6.24, 5.941, 23.11], [3.623, 6.007, 20.727], [3.655, 7.69, 24.21], [7.611, 9.445, 24.581], [6.588, 9.251, 20.936], [2.404, 4.194, 22.622], [9.267, 7.225, 17.267], [8.906, 7.691, 24.21], [10.054, 2.44, 24.632], [10.375, 0.691, 22.816], [3.826, 4.169, 18.95], [9.081, 2.956, 19.767], [4.802, 2.439, 24.635], [3.877, 9.783, 20.654], [1.264, 9.588, 20.965], [2.509, 0.798, 20.542], [7.611, 5.943, 24.583], [4.819, 7.352, 14.855], [6.686, 7.13, 18.572], [2.404, 7.692, 22.626], [0.991, 9.442, 23.107], [8.907, 0.691, 24.211], [9.312, 8.284, 20.019], [10.186, 2.487, 18.087], [0.958, 9.783, 12.37], [10.364, 1.751, 14.506], [6.419, 1.768, 18.217], [1.202, 4.181, 18.755], [5.875, 0.503, 19.93], [5.884, 9.605, 12.93], [5.989, 9.758, 18.177], [4.914, 3.258, 15.773], [3.189, 6.102, 15.055], [4.111, 1.735, 19.773], [0.279, 6.135, 18.476], [1.252, 6.676, 16.589], [6.758, 8.528, 15.956], [7.684, 0.172, 16.777], [3.379, 9.1, 16.641], [3.645, 1.322, 17.2], [9.431, 3.813, 13.83], [2.919, 3.858, 11.154], [9.471, 4.566, 17.433], [1.575, 7.777, 14.068], [4.42, 6.167, 17.14], [4.746, 1.559, 13.527], [0.108, 5.578, 13.075], [7.148, 7.262, 14.297]]}, "structure_after_r2SCAN": {"cell_angstrom": [10.5, 10.5, 30.0], "elements": "Si O O O O O O O O O Si O Si O O Si Si Si O O O O Si O O O O O Si O O Si O O O Si Si O O O O O O O O Si O Si O O Si Si Si O Si Si Si Si O O Si O O Si O O O Si O O Si O O O Hf Hf Hf O O Hf Hf O O O O Hf O O O Hf O O Hf O O O Hf O O Hf Hf Hf O Hf O O O O Hf O Hf O O O Hf Hf O O O O Hf O Hf O Hf O O O O Hf O O O O O O O Hf O O O O Hf Hf O Pa O Eu O O Pa O O O Pa O Pa O O Pa O O O O O O O O Eu Pa", "tags": "10111111100010110000100100100100111111000100100010111111100011001100011121121111111122221112121212122121122122222111212221212212122211211121122211111111111111111111111111", "positions_angstrom": [[8.07, 3.895, 13.098], [1.604, 3.578, 8.775], [9.018, 1.602, 9.762], [9.459, 7.23, 14.28], [7.915, 5.515, 12.899], [8.325, 9.575, 9.804], [7.329, 0.716, 11.53], [5.455, 4.719, 10.719], [5.861, 9.14, 10.384], [5.848, 6.997, 9.138], [1.526, 3.075, 7.242], [8.261, 9.441, 5.511], [8.63, 1.692, 11.316], [1.726, 1.472, 7.177], [1.866, 4.85, 14.421], [1.996, 9.207, 13.506], [8.939, 3.014, 6.157], [4.393, 4.19, 7.184], [9.164, 0.213, 7.634], [5.529, 4.785, 6.126], [4.274, 0.346, 11.177], [5.599, 0.946, 6.339], [9.341, 0.075, 6.016], [3.563, 9.53, 13.386], [7.541, 5.536, 7.695], [2.897, 3.779, 6.578], [1.483, 9.863, 14.938], [0.413, 10.182, 5.754], [8.28, 0.438, 8.954], [4.249, 5.127, 13.19], [4.138, 5.215, 8.417], [7.196, 8.347, 6.143], [0.73, 5.077, 11.028], [8.179, 8.506, 11.867], [1.247, 0.32, 10.211], [0.94, 0.955, 11.722], [1.471, 9.34, 9.631], [6.623, 1.083, 15.361], [1.435, 9.415, 7.994], [3.192, 10.084, 6.106], [8.231, 4.339, 5.454], [9.76, 0.947, 12.232], [5.116, 2.912, 7.88], [6.744, 0.899, 8.669], [8.49, 6.919, 9.823], [7.1, 5.345, 6.136], [7.702, 2.66, 7.181], [7.386, 6.855, 8.639], [3.003, 8.873, 10.023], [7.171, 6.848, 5.455], [1.478, 3.76, 10.426], [4.837, 5.871, 9.693], [4.638, 0.048, 12.754], [8.231, 3.201, 11.642], [4.396, 9.743, 9.934], [9.103, 8.29, 10.427], [6.949, 9.637, 11.502], [1.708, 10.411, 6.738], [7.702, 8.119, 7.672], [9.097, 1.572, 5.365], [5.784, 2.252, 14.59], [6.809, 3.196, 13.787], [4.488, 10.1, 8.335], [6.295, 1.896, 7.478], [0.185, 8.373, 10.138], [1.673, 1.425, 13.106], [5.653, 8.899, 6.161], [4.717, 10.113, 6.726], [10.487, 3.394, 6.668], [0.728, 2.495, 11.05], [4.048, 4.88, 11.614], [3.721, 6.323, 10.808], [5.173, 5.808, 24.418], [9.416, 9.863, 15.405], [5.256, 5.732, 18.988], [6.612, 9.311, 22.891], [0.367, 9.45, 19.091], [1.802, 7.711, 19.015], [6.752, 2.351, 20.796], [5.052, 2.65, 17.618], [3.254, 7.832, 20.342], [1.715, 0.567, 18.669], [6.814, 4.295, 18.433], [8.973, 5.621, 19.514], [2.731, 5.81, 24.366], [1.361, 2.31, 22.886], [10.423, 9.309, 24.417], [5.497, 0.56, 22.6], [1.364, 5.67, 20.704], [5.34, 8.054, 16.953], [0.829, 9.197, 17.217], [10.746, 7.56, 22.603], [8.108, 5.56, 17.327], [5.498, 7.558, 22.604], [6.701, 5.738, 20.747], [10.747, 4.06, 22.602], [2.413, 0.02, 16.693], [2.731, 2.31, 24.359], [7.345, 5.732, 15.559], [9.277, 4.058, 23.995], [6.614, 2.309, 22.896], [7.874, 3.932, 20.249], [10.423, 5.809, 24.417], [7.912, 7.373, 20.195], [9.075, 1.924, 16.453], [5.497, 4.058, 22.603], [2.773, 0.557, 22.404], [1.203, 1.759, 16.37], [1.362, 5.81, 22.891], [2.731, 9.313, 24.364], [4.025, 4.057, 23.992], [7.982, 2.312, 24.373], [8.025, 4.055, 22.41], [4.65, 7.671, 18.934], [2.665, 4.216, 20.286], [0.273, 8.087, 15.613], [8.025, 0.565, 22.411], [1.824, 2.384, 20.778], [8.024, 7.559, 22.41], [5.172, 9.308, 24.415], [4.025, 0.558, 23.989], [9.398, 0.232, 18.49], [6.611, 5.808, 22.893], [3.923, 5.88, 20.516], [4.026, 7.558, 23.993], [7.982, 9.313, 24.364], [6.953, 9.109, 20.75], [2.775, 4.061, 22.405], [9.542, 7.071, 17.095], [9.276, 7.559, 23.994], [10.425, 2.308, 24.415], [10.746, 0.559, 22.599], [4.151, 4.013, 18.822], [9.407, 2.872, 19.661], [5.172, 2.307, 24.418], [4.221, 9.675, 20.454], [1.602, 9.468, 20.781], [2.818, 0.668, 20.352], [7.982, 5.81, 24.366], [5.102, 7.217, 14.817], [6.989, 6.973, 18.353], [2.774, 7.559, 22.409], [1.362, 9.31, 22.89], [9.277, 0.559, 23.994], [9.656, 8.066, 19.722], [10.514, 2.397, 17.983], [1.048, 9.654, 12.322], [10.476, 1.475, 14.467], [6.698, 1.588, 18.118], [1.503, 4.113, 18.59], [6.131, 0.348, 19.812], [6.023, 9.584, 12.878], [6.331, 9.611, 18.062], [5.089, 3.239, 15.694], [3.386, 5.939, 15.012], [4.419, 1.598, 19.596], [0.54, 6.069, 18.408], [1.516, 6.604, 16.488], [7.057, 8.551, 15.789], [7.938, 0.097, 16.678], [3.725, 9.028, 16.585], [3.891, 1.251, 17.036], [9.509, 3.646, 13.842], [2.987, 3.778, 11.122], [9.789, 4.442, 17.335], [1.752, 7.606, 13.975], [4.625, 6.051, 17.025], [4.804, 1.436, 13.571], [0.197, 5.481, 13.067], [7.306, 7.23, 14.134]]}, "run_times": ["melt and quench of 2 cells with the learned potential PET-MAD, 64 runs (170 atoms): 2,748 to 5,863 s each on 4 vCPUs (AMD EPYC, Intel Xeon).", "r²SCAN relaxation in VASP, 128 runs (170 atoms): 1,240 to 6,112 s each on 16 vCPUs (AMD EPYC, Intel Xeon).", "HSE06 single point in VASP, 4 runs (170 atoms): 1,778 to 3,280 s each on 16 vCPUs (AMD EPYC)."]}